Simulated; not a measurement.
{"formula": "Cs2Cu5Se4", "space_group": "Cmcm", "property": "orbital make-up of the electronic states", "method": {"name": "r²SCAN, with Löwdin's projections of the states", "program": "our DFT code", "known_error": "In our tests on 61 crystals, our DFT code and VASP agreed within 0.05 eV on a centre and 1 point on a share nine times in ten, but another choice of orbitals often changes a share by 10 to 60% of itself, and typically moves a centre by 0.1 eV, or by 0.3 for an early metal's d and 0.7 for a metal's p."}, "notes": ["Our DFT code projects the states on free atoms' orbitals, made orthogonal by Löwdin's method, and our own script averages over energy, so counts and shares are approximate.", "A shell's centre is the mean energy of the middle 80% of its filled states, over all its element's atoms, and its marks are the means around their 10% and 90% points. Its count includes its share of the bonds, so a formally empty shell has one too.", "Energies are from the Fermi level, and states are counted down to −12 eV, or −17 for Cs 5p and Se 4p. A shell may have gaps between its marks, so its centre is a mean and needn't be a level. Weight in a distant band can pull a mark far out, and the centre too.", "Densities of states are of both spins, and are converged to about 5%, except beside narrow peaks and in dips. Those at the Fermi level are averaged over about 0.1 eV, so beside a steep edge they take in its tail.", "The empty d shell of Cs isn't projected on, though those of Ca, Sr and Ba are. So the other atoms' figures take in part of that weight, and can read up to about a fifth higher than they would beside one of those three.", "The rest of the states lies in shells that aren't named, such as most elements' outer s, or in no orbital, as between the atoms. Most metals' empty p shells aren't projected on, so their neighbours' counts and shares take in part of that weight.", "These states are calculated without spin–orbit coupling, which would split Cs 5p and Se 4p."], "structure": {"cell": {"a": 3.982, "b": 19.602, "c": 13.2}, "sites": [["Cs", "4a", 0, 0, 0], ["Cs", "4c", 0, 0.1399, 0.25], ["Cu", "4c", 0, 0.9132, 0.25], ["Cu", "8f", 0, 0.216, 0.5414], ["Cu", "8f", 0, 0.3496, 0.1586], ["Se", "4c", 0, 0.4778, 0.25], ["Se", "4c", 0, 0.7916, 0.25], ["Se", "8f", 0, 0.3418, 0.5196]], "relaxed_in": "r²SCAN", "starting_structure": "a calculated one from the Materials Project"}, "values": {"filled_shells": {"Cs 5p": {"electrons_per_atom": 6.0, "centre_eV": -9.19, "lower_mark_eV": -9.6, "upper_mark_eV": -8.8}, "Cu 3d": {"electrons_per_atom": 9.8, "centre_eV": -2.29, "lower_mark_eV": -3.9, "upper_mark_eV": -1.0}, "Se 4p": {"electrons_per_atom": 5.0, "centre_eV": -3.29, "lower_mark_eV": -5.5, "upper_mark_eV": -0.6}}, "states_at_the_fermi_level_per_eV_per_atom": 0.37, "mean_states_per_eV_per_atom_in_ranges_from_the_fermi_level": {"−1.5 to 0 eV": 0.8, "−0.3 to 0 eV": 0.49, "0 to 0.3 eV": 0.26, "0 to 1.5 eV": 0.061}, "shares_at_the_fermi_level_percent": {"Se 4p": 52, "Cu 3d": 44, "the rest": 4}, "states_at_the_fermi_level_per_eV_per_atom_of_its_element": {"Cu 3d": 0.35, "Se 4p": 0.52}}, "ground_state": {"method": "r²SCAN", "program": "our DFT code", "energy_above_hull_meV_per_atom": 12, "magnetic_order": "none"}, "notes_on_the_results": {"notes": ["Within 1.5 eV of the Fermi level the density of states, per eV and atom and averaged over about 0.1 eV, is highest (1.20) at −0.70 eV. It stays above half of that from −1.18 to −0.33 eV. Unaveraged, it is under 0.002, as in a gap or a very light band, from about +0.43 to +1.58 eV.", "The remaining notes are on the crystal's structure and ground state.", "The ground state's Fermi level lies about 0.4 eV below a gap of about 1.0 eV, with 2 holes between them for every 22 atoms."]}, "run_times": {"this_property": ["Our DFT code, r²SCAN single point with density of states (22 atoms, 243 k-points, 1,445-point k-mesh for the density of states): 2.7 min on 16 vCPUs (AMD EPYC)."]}}